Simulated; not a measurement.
{"formula": "La4AuGeO", "space_group": "Cmcm", "property": "orbital make-up of the electronic states", "method": {"name": "r²SCAN, with Löwdin's projections of the states", "program": "our DFT code", "known_error": "In our tests on 61 crystals, our DFT code and VASP agreed within 0.05 eV on a centre and 1 point on a share nine times in ten, but another choice of orbitals often changes a share by 10 to 60% of itself, and typically moves a centre by 0.1 eV, or by 0.3 for an early metal's d and 0.7 for a metal's p."}, "notes": ["Our DFT code projects the states on free atoms' orbitals, made orthogonal by Löwdin's method, and our own script averages over energy, so counts and shares are approximate.", "A shell's centre is the mean energy of the middle 80% of its filled states, over all its element's atoms, and its marks are the means around their 10% and 90% points. Its count includes its share of the bonds, so a formally empty shell has one too.", "What a shell has below the lowest energy that is counted, as in the 2s bands of N, O and F, is left out, so its count can be short.", "Energies are from the Fermi level, and states are counted down to −12 eV, or −17 for Ge 4s. A shell may have gaps between its marks, so its centre is a mean and needn't be a level. Weight in a distant band can pull a mark far out, and the centre too.", "Densities of states are of both spins, and are converged to about 5%, except beside narrow peaks and in dips. Those at the Fermi level are averaged over about 0.1 eV, so beside a steep edge they take in its tail.", "The rest of the states lies in shells that aren't named, such as most elements' outer s, or in no orbital, as between the atoms. Most metals' empty p shells aren't projected on, so their neighbours' counts and shares take in part of that weight.", "The d shell of La is wide enough to take in part of the neighbours' states, so its weight in the filled states and at the Fermi level can be too high.", "The f shell of La is empty in the free atom, so its count is mixed in from other states, and its weight in the filled states and at the Fermi level depends much on the projection.", "These states are calculated without spin–orbit coupling, which would split Au 5d."], "structure": {"cell": {"a": 6.902, "b": 15.969, "c": 6.895}, "sites": [["La", "4c", 0, 0.0652, 0.25], ["La", "4c", 0, 0.4294, 0.25], ["La", "8d", 0.25, 0.25, 0], ["Au", "4c", 0, 0.8821, 0.25], ["Ge", "4c", 0, 0.6171, 0.25], ["O", "4c", 0, 0.2488, 0.25]], "relaxed_in": "r²SCAN", "starting_structure": "a calculated one from the Alexandria database"}, "values": {"filled_shells": {"La 5d": {"electrons_per_atom": 2.0, "centre_eV": -2.04, "lower_mark_eV": -6.0, "upper_mark_eV": -0.3}, "La 4f": {"electrons_per_atom": 0.2, "centre_eV": -2.42, "lower_mark_eV": -5.5, "upper_mark_eV": -0.3}, "Au 5d": {"electrons_per_atom": 9.5, "centre_eV": -4.9, "lower_mark_eV": -5.1, "upper_mark_eV": -4.6}, "Ge 4s": {"electrons_per_atom": 1.4, "centre_eV": -7.93, "lower_mark_eV": -8.2, "upper_mark_eV": -7.5}, "Ge 4p": {"electrons_per_atom": 3.1, "centre_eV": -1.78, "lower_mark_eV": -2.5, "upper_mark_eV": -0.9}, "O 2p": {"electrons_per_atom": 4.7, "centre_eV": -5.42, "lower_mark_eV": -6.2, "upper_mark_eV": -4.3}}, "states_at_the_fermi_level_per_eV_per_atom": 0.56, "mean_states_per_eV_per_atom_in_ranges_from_the_fermi_level": {"−1.5 to 0 eV": 0.62, "−0.3 to 0 eV": 0.43, "0 to 0.3 eV": 0.92, "0 to 1.5 eV": 1.53}, "shares_at_the_fermi_level_percent": {"La 5d": 75, "La 4f": 9, "Ge 4p": 3, "Au 5d": 1, "O 2p": 1, "the rest": 10}, "states_at_the_fermi_level_per_eV_per_atom_of_its_element": {"La 5d": 0.73, "La 4f": 0.092, "Au 5d": 0.056, "Ge 4s": 0.009, "Ge 4p": 0.13, "O 2p": 0.02}}, "ground_state": {"method": "r²SCAN", "program": "our DFT code", "energy_above_hull_meV_per_atom": 68, "magnetic_order": "none"}, "notes_on_the_results": {"notes": ["Within 1.5 eV of the Fermi level the density of states, per eV and atom and averaged over about 0.1 eV, is highest (6.09) at the upper end of that range. Within 1.5 eV of the Fermi level it is lowest (0.43) at −0.15 eV."]}, "run_times": {"this_property": ["Our DFT code, r²SCAN single point with density of states (14 atoms, 180 k-points, 1,210-point k-mesh for the density of states): 53 s on 16 vCPUs (AMD EPYC)."]}}